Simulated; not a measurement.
{"material": "P-6m2 MoP(10-10) on R32 Ni₃S₂(10-11)", "family": "joints between two conductors", "design": {"substrate": "Ni3S2", "film": "MoP", "fit": 1}, "method": "One abrupt interface between two stoichiometric slabs in vacuum, at 0 K, with the film strained to the substrate. Indices are on the axes of each space group's standard setting. Each crystal was relaxed beforehand in r²SCAN+rVV10 in VASP. The learned potential PET-MAD ranked its faces and endings, and with D3 chose the arrangement, and but for magnetic metals and some other magnets set the film's thinning and inner displacements and each slab's far face, which DFT holds as they are. r²SCAN+rVV10 in our DFT code (PAW, 480 eV, dipole correction) relaxed up to 6 Å on each side of the interface, and the same atoms of each slab alone, for up to three pairs of endings. The values are those of the pair with the highest work of separation less the cost of its two cuts, which is the potential's less what the bare slabs gain in DFT.", "check_against_measurements": {"summary": "The works were compared with published values for 30 pairs. The 6 pairs of solid elements, whose values rest on estimated surface energies, were 0.27 J/m² off (root mean square), but the 24 of a metal on a carbide, nitride or boride, mostly measured as liquid drops and then raised by 28% (the median by which the solid metals' calculated surface energies exceed their liquids' measured surface tensions), were 1.3 J/m² too high on average, and their differences hardly beat predicting none (1.15 against 1.26 J/m²). The work functions of 41 faces, nearly all of elements, were 0.31 eV off, and 0.11 eV too low on average. Works between other compounds, and the distance, are unchecked. About a fifth of the library was added after this comparison: most of its magnets, ordered alloys and semimetals, every crystal of over 24 atoms, and those with Pr, Nd or a noble gas.", "properties": {"work of separation": {"bar": "missed, with an error in a change of 1.18 J/m², against a bar of 0.45 and 1.44 for predicting no change", "least_change_taken_as_resolved": "1.45 J/m²"}, "contact potential": {"bar": "missed, with an error in a change of 0.41 eV, against a bar of 0.30 and 0.82 for predicting no change", "least_change_taken_as_resolved": "0.45 eV"}}}, "warnings": ["Nothing tests how far the two crystals would react in time, or whether this interface could be grown. Other faces, endings or oxygen contents can give very different values."], "caution": "Some of these results are doubtful; see the notes after them.", "substrate": {"formula": "Ni3S2", "space_group": "R32", "lattice_lengths_A": [5.659, 5.659, 7.032], "face": "(10-11)", "cells_in_the_ending": 1, "outer_planes_before_relaxing": "NiS, Ni at 1.0 Å, NiS at 2.0 Å", "on_the_relaxed_bare_face": "each element's outermost atom lies at a depth of 0.0 Å for S and 0.1 Å for Ni", "bare_work_function_eV": 4.7}, "film": {"formula": "MoP", "space_group": "P-6m2", "lattice_lengths_A": [3.229, 3.229, 3.18], "face": "(10-10)", "cells_in_the_ending": 1, "outer_planes_before_relaxing": "P, Mo at 0.9 Å, P at 2.8 Å", "on_the_relaxed_bare_face": "each element's outermost atom lies at a depth of 0.0 Å for P and 1.0 Å for Mo", "note": "The lattice lengths are the unstrained crystal's, and the bare levels the strained film's.", "bare_work_function_eV": 5.41}, "fit": "8 cells of MoP(10-10) on 5 of Ni₃S₂(10-11), with [1-21-3] along [2-31-1], in 80.9 Å² and 155 atoms; the film is strained by −0.2% and −1.4% in the plane and +0.5% along its normal", "values": {"work_of_separation_J_per_m2": 1.61, "shortest_distance_across_A": 2.13, "contact_potential_eV": 0.71}, "standard_errors": {}, "definitions": {"work_of_separation_J_per_m2": "The energy to part the interface into two relaxed slabs, with the film still strained.", "shortest_distance_across_A": "The shortest distance between an atom of the substrate and one of the film.", "contact_potential_eV": "The film's work function less the substrate's, on the bare faces that join."}, "search": ["the learned potential PET-MAD, with D3's dispersion, relaxed 32 placings, and has a work of separation of 1.88 J/m² for this one", "Ni₃S₂ ends, before relaxing and in one cell of its face, in NiS, Ni at 1.0 Å, NiS at 2.0 Å", "MoP ends, before relaxing and in one cell of its face, in P, Mo at 0.9 Å, P at 2.8 Å"], "other_endings": [], "bonding": "shortest distance across 2.13 Å (P–Ni, the film's atom first); contacts within 1.17 times their covalent radii and 0.7 Å of both atoms' shortest: P–Ni 9.9 per nm² at 2.13–2.24 Å, Mo–Ni 2.5 per nm² at 2.76–2.78 Å", "structure": {"cell_A": [[-8.004, 4.021, 0.0], [-4.099, -8.042, 0.0], [0.0, 0.0, 38.4]], "symbols": "Ni S Ni S Ni Ni S Ni S Ni Ni S Ni S Ni Ni S Ni S Ni Ni S Ni S Ni Ni S Ni S Ni Ni S Ni S Ni Ni S Ni S Ni Ni S Ni S Ni Ni S Ni S Ni Ni S Ni S Ni Ni S Ni S Ni Ni S Ni S Ni Ni S Ni S Ni Ni S Ni S Ni Mo P Mo P Mo P Mo P Mo P Mo P Mo P Mo P Mo P Mo P Mo P Mo P Mo P Mo P Mo P Mo P Mo P Mo P Mo P Mo P Mo P Mo P Mo P Mo P Mo P Mo P Mo P Mo P Mo P Mo P Mo P Mo P Mo P Mo P Mo P Mo P Mo P Mo P Mo P Mo P", "substrate_atoms": 75, "positions_from_the_learned_potential_A": [[-5.07, -3.8, 7.07], [-7.07, -2.97, 6.93], [-6.98, -0.95, 7.92], [-4.96, -0.92, 8.96], [-7.96, -2.91, 9.02], [-5.03, -3.98, 10.95], [-7.02, -2.98, 11.0], [-6.99, -0.99, 11.98], [-5.0, -0.97, 12.95], [-8.06, -2.98, 13.03], [-5.13, -4.0, 14.92], [-7.16, -3.1, 15.05], [-7.11, -1.07, 15.99], [-5.09, -0.98, 16.83], [-4.24, -2.99, 17.19], [-5.03, 0.22, 7.07], [-7.03, 1.05, 6.93], [-6.94, 3.07, 7.92], [-9.02, -4.94, 8.96], [-7.92, 1.11, 9.02], [-4.99, 0.04, 10.95], [-6.98, 1.04, 11.0], [-6.95, 3.03, 11.98], [-9.06, -5.0, 12.94], [-8.01, 1.04, 13.04], [-5.12, 0.05, 14.93], [-7.14, 1.03, 15.11], [-7.07, 3.02, 16.2], [-9.09, -5.31, 16.9], [-4.56, 0.76, 18.03], [-9.05, 0.22, 7.07], [-3.05, -2.97, 6.93], [-2.96, -0.95, 7.92], [-0.94, -0.92, 8.96], [-3.94, -2.91, 9.02], [-9.01, 0.04, 10.95], [-2.99, -2.98, 11.0], [-2.97, -0.99, 11.98], [-0.96, -0.97, 12.94], [-4.01, -2.96, 13.02], [-9.11, 0.05, 15.08], [-3.09, -2.97, 15.08], [-3.06, -0.93, 16.07], [-1.1, -0.52, 17.04], [-9.68, 0.43, 18.07], [-1.01, 0.22, 7.07], [-3.01, 1.05, 6.93], [-7.02, -4.97, 7.92], [-5.0, -4.94, 8.96], [-3.9, 1.11, 9.02], [-0.97, 0.04, 10.95], [-2.95, 1.04, 11.0], [-7.03, -5.01, 11.98], [-5.02, -4.99, 12.95], [-4.01, 1.04, 12.97], [-1.02, -0.0, 14.95], [-3.02, 0.95, 14.88], [-7.09, -5.2, 15.99], [-5.07, -4.98, 16.83], [-5.46, -6.63, 18.1], [-9.09, -3.8, 7.07], [-11.09, -2.97, 6.93], [-3.0, -4.97, 7.92], [-8.98, -0.92, 8.96], [-3.98, -6.93, 9.02], [-9.05, -3.98, 10.95], [-11.04, -2.98, 11.0], [-3.01, -5.01, 11.98], [-9.02, -0.94, 12.99], [-4.04, -7.0, 13.01], [-9.15, -4.13, 14.98], [-11.12, -3.08, 15.01], [-3.1, -5.09, 15.98], [-9.1, -1.27, 16.86], [-8.22, -3.33, 17.16], [-3.98, -0.89, 31.47], [-1.98, -1.89, 30.74], [-2.47, -0.38, 28.84], [-8.47, 2.63, 27.9], [-3.98, -0.89, 26.03], [-1.97, -1.9, 25.09], [-2.47, -0.39, 23.23], [-8.46, 2.62, 22.31], [-0.96, 0.1, 20.51], [-2.0, -1.91, 19.44], [-7.01, -1.89, 31.47], [-5.01, -2.9, 30.74], [-5.49, -1.39, 28.84], [-3.49, -2.4, 27.9], [-7.0, -1.89, 26.03], [-5.0, -2.9, 25.09], [-5.49, -1.39, 23.23], [-3.49, -2.4, 22.3], [-3.98, -0.89, 20.48], [-4.96, -2.92, 19.34], [-7.98, 1.12, 31.47], [-5.98, 0.12, 30.74], [-6.47, 1.63, 28.84], [-4.47, 0.62, 27.9], [-7.98, 1.12, 26.03], [-5.98, 0.11, 25.09], [-6.46, 1.62, 23.24], [-4.47, 0.63, 22.3], [-4.95, 2.14, 20.49], [-6.0, 0.16, 19.52], [-3.01, -3.9, 31.47], [-9.01, -0.89, 30.74], [-9.49, 0.62, 28.84], [-7.49, -0.38, 27.9], [-3.0, -3.9, 26.03], [-9.0, -0.89, 25.09], [-9.49, 0.61, 23.23], [-7.49, -0.38, 22.3], [-7.98, 1.14, 20.49], [-9.0, -0.9, 19.63], [-6.03, -4.91, 31.47], [-4.03, -5.91, 30.74], [-4.52, -4.4, 28.84], [-10.52, -1.39, 27.9], [-6.03, -4.91, 26.03], [-4.02, -5.92, 25.09], [-4.52, -4.41, 23.24], [-10.52, -1.4, 22.32], [-3.02, -3.92, 20.5], [-4.0, -5.97, 19.54], [-4.96, 2.13, 31.47], [-2.96, 1.12, 30.74], [-7.54, -5.41, 28.84], [-5.54, -6.42, 27.9], [-4.95, 2.13, 26.03], [-2.95, 1.12, 25.09], [-7.54, -5.41, 23.23], [-5.54, -6.42, 22.3], [-6.03, -4.91, 20.47], [-2.98, 1.13, 19.5], [-10.03, -2.9, 31.47], [-8.03, -3.9, 30.74], [-8.52, -2.39, 28.84], [-6.52, -3.4, 27.9], [-10.03, -2.9, 26.03], [-8.03, -3.91, 25.09], [-8.51, -2.4, 23.24], [-6.51, -3.4, 22.28], [-6.97, -1.88, 20.46], [-8.02, -3.83, 19.35], [-0.96, 0.12, 31.47], [-6.96, 3.13, 30.74], [-11.54, -3.4, 28.84], [-9.54, -4.41, 27.9], [-0.95, 0.12, 26.03], [-6.95, 3.13, 25.09], [-11.55, -3.41, 23.24], [-9.54, -4.41, 22.31], [-10.03, -2.91, 20.5], [-6.95, 3.14, 19.39]], "relaxed_positions_A": [[-5.07, -3.8, 7.07], [-7.07, -2.97, 6.93], [-6.98, -0.95, 7.92], [-4.96, -0.92, 8.96], [-7.96, -2.91, 9.02], [-5.03, -3.98, 10.95], [-7.02, -2.98, 11.0], [-6.99, -0.99, 11.98], [-5.0, -0.98, 12.95], [-8.05, -2.99, 13.02], [-5.1, -3.99, 14.94], [-7.14, -3.09, 15.05], [-7.07, -1.04, 16.02], [-5.07, -0.97, 16.84], [-4.23, -2.97, 17.28], [-5.03, 0.22, 7.07], [-7.03, 1.05, 6.93], [-6.94, 3.07, 7.92], [-9.02, -4.94, 8.96], [-7.92, 1.11, 9.02], [-4.99, 0.04, 10.95], [-6.98, 1.04, 11.0], [-6.95, 3.03, 11.98], [-9.06, -5.0, 12.95], [-8.0, 1.04, 13.02], [-5.08, 0.03, 14.94], [-7.11, 1.02, 15.07], [-7.06, 3.04, 16.11], [-9.1, -5.26, 16.89], [-4.59, 0.78, 18.07], [-9.05, 0.22, 7.07], [-3.05, -2.97, 6.93], [-2.96, -0.95, 7.92], [-0.94, -0.92, 8.96], [-3.94, -2.91, 9.02], [-9.01, 0.04, 10.95], [-2.99, -2.98, 11.0], [-2.97, -0.99, 11.98], [-0.96, -0.98, 12.94], [-4.01, -2.96, 13.01], [-9.08, 0.03, 15.03], [-3.06, -2.98, 15.06], [-3.03, -0.94, 16.08], [-1.04, -0.59, 17.02], [-9.72, 0.43, 18.14], [-1.01, 0.22, 7.07], [-3.01, 1.05, 6.93], [-7.02, -4.97, 7.92], [-5.0, -4.94, 8.96], [-3.9, 1.11, 9.02], [-0.97, 0.04, 10.95], [-2.95, 1.04, 11.0], [-7.03, -5.01, 11.98], [-5.02, -4.99, 12.95], [-3.99, 1.05, 12.97], [-1.01, 0.01, 14.95], [-3.01, 0.96, 14.91], [-7.07, -5.18, 16.03], [-5.04, -4.97, 16.86], [-5.45, -6.67, 18.11], [-9.09, -3.8, 7.07], [-11.09, -2.97, 6.93], [-3.0, -4.97, 7.92], [-8.98, -0.92, 8.96], [-3.98, -6.93, 9.02], [-9.05, -3.98, 10.95], [-11.04, -2.98, 11.0], [-3.01, -5.01, 11.98], [-9.01, -0.96, 12.97], [-4.04, -7.0, 13.0], [-9.12, -4.1, 14.98], [-11.1, -3.04, 15.0], [-3.07, -5.06, 16.0], [-9.08, -1.22, 16.87], [-8.23, -3.31, 17.21], [-3.99, -0.88, 31.54], [-1.99, -1.89, 30.81], [-2.48, -0.38, 28.91], [-8.48, 2.64, 27.97], [-3.99, -0.88, 26.11], [-1.99, -1.89, 25.16], [-2.48, -0.39, 23.3], [-8.47, 2.62, 22.37], [-0.98, 0.11, 20.56], [-2.03, -1.9, 19.5], [-7.02, -1.89, 31.54], [-5.02, -2.89, 30.81], [-5.5, -1.38, 28.91], [-3.5, -2.39, 27.97], [-7.01, -1.89, 26.11], [-5.01, -2.9, 25.16], [-5.5, -1.39, 23.3], [-3.51, -2.4, 22.37], [-3.99, -0.87, 20.53], [-4.97, -2.91, 19.39], [-8.0, 1.13, 31.54], [-5.99, 0.12, 30.81], [-6.48, 1.63, 28.91], [-4.48, 0.62, 27.97], [-7.99, 1.13, 26.11], [-5.99, 0.12, 25.16], [-6.47, 1.63, 23.31], [-4.47, 0.63, 22.36], [-4.95, 2.14, 20.54], [-6.01, 0.17, 19.54], [-3.02, -3.9, 31.54], [-9.02, -0.88, 30.81], [-9.51, 0.63, 28.91], [-7.5, -0.38, 27.97], [-3.01, -3.9, 26.11], [-9.01, -0.89, 25.16], [-9.51, 0.62, 23.31], [-7.5, -0.38, 22.36], [-8.0, 1.14, 20.53], [-9.02, -0.9, 19.65], [-6.04, -4.9, 31.54], [-4.04, -5.91, 30.81], [-4.53, -4.4, 28.91], [-10.53, -1.39, 27.97], [-6.04, -4.91, 26.11], [-4.04, -5.91, 25.16], [-4.53, -4.41, 23.3], [-10.53, -1.4, 22.38], [-3.03, -3.91, 20.56], [-4.01, -5.97, 19.57], [-4.97, 2.13, 31.54], [-2.97, 1.13, 30.81], [-7.55, -5.41, 28.91], [-5.55, -6.41, 27.97], [-4.96, 2.13, 26.11], [-2.96, 1.12, 25.16], [-7.55, -5.4, 23.3], [-5.55, -6.41, 22.36], [-6.03, -4.92, 20.5], [-2.98, 1.14, 19.52], [-10.05, -2.89, 31.54], [-8.04, -3.9, 30.81], [-8.53, -2.39, 28.91], [-6.53, -3.4, 27.97], [-10.04, -2.89, 26.11], [-8.04, -3.9, 25.16], [-8.52, -2.39, 23.31], [-6.53, -3.39, 22.34], [-6.96, -1.87, 20.49], [-8.02, -3.82, 19.36], [-0.97, 0.12, 31.54], [-6.97, 3.14, 30.81], [-11.56, -3.4, 28.91], [-9.55, -4.4, 27.97], [-0.96, 0.12, 26.11], [-6.96, 3.13, 25.16], [-11.56, -3.4, 23.31], [-9.55, -4.4, 22.38], [-10.04, -2.91, 20.53], [-6.96, 3.14, 19.45]], "largest_force_eV_per_A": 0.033}, "notes_on_the_results": {"warnings": ["The joined cell has rearranged, moving an atom of Ni in Ni₃S₂ by 2.1 Å, and another search could end elsewhere.", "The crystals have begun to react or mix, and the values include that. These atoms have lost at least half of their shortest bonds to their own crystal, and are bonded to the other: 2 Ni of Ni₃S₂ (from Ni to P) and 1 Ni of Ni₃S₂ (from S to P)."]}, "run_times": ["structure search with the learned potential PET-MAD and D3 (155 atoms): 246 s on 16 vCPUs (AMD EPYC).", "r²SCAN+rVV10 relaxation of a slab in our DFT code, 3 runs (75 to 155 atoms): 49 to 455 s each on 16 vCPUs (AMD EPYC, Intel Xeon).", "r²SCAN+rVV10 single point of a slab in our DFT code, 3 runs (75 to 155 atoms): 58 to 709 s each on 16 vCPUs (AMD EPYC)."]}